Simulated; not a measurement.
{"formula": "KZnP", "space_group": "P6_3/mmc", "property": "a calculation that gave no result", "of": {"calculation": "a search for hops in a learned potential", "settings": {"ion": "P", "by": "interstitial"}}, "method": {"name": "a search for hops in a learned potential, for the crystal as relaxed in r²SCAN", "program": "UPET 0.3.1, and the DFT code"}, "notes": ["The remaining notes are on the crystal's structure and ground state.", "The gap in r²SCAN is typically 20 to 30% too narrow, by our tests."], "structure": {"cell": {"a": 4.061, "c": 10.148}, "sites": [["K", "2a", 0, 0, 0], ["Zn", "2c", "1/3", "2/3", 0.25], ["P", "2d", "1/3", "2/3", 0.75]], "relaxed_in": "r²SCAN", "starting_structure": "a measured one from the Crystallography Open Database"}, "ground_state": {"method": "r²SCAN", "program": "dft", "energy_above_hull_meV_per_atom": 0, "magnetic_order": "none"}, "notes_on_the_results": {"notes": ["No barrier is given for interstitial P, since the learned potential PET-MAD lets the extra P bond to another, as a neutral atom would and an ion wouldn't, so it may have missed the ion's own hops. So DFT had no sound path to calculate. The search ran in the learned potential PET-MAD, in a supercell of 54 atoms that repeats every 12.2 Å, with the crystal's lattice held. The interstitial and its saddles were then relaxed again in a cell of 324 atoms (21.2 Å), whose energies are given. The potential has no notion of charge. The interstitial is a pair of P atoms 2.22 Å apart that share one P site. Energies are counted from the interstitial's lowest form. The lowest hops are one in which 3 atoms move, but not in step, by 3.69, 1.11 and 1.11 Å, with its saddle at 1.46 eV; one in which 3 atoms move, but not in step, by 4.06, 1.11 and 1.11 Å, at 1.89 eV. Of 3 candidate hops, all were followed to a saddle, and 1 of those proved to be several hops in a row. As the potential relaxes them, without DFT, the hops that it followed to a saddle cross the crystal in all three directions at 1.46 eV. That figure doesn't count as a value. Every barrier, place, length and energy here, but the perfect crystal's, comes from structures that the learned potential relaxed and DFT didn't. In the supercell the potential has 1.39 eV for the saddle that limits its own easiest path, and on the same structures, with no atom moved, a second potential, PET-OMat, has 1.26 eV."]}, "run_times": {"this_calculation": ["The learned potential PET-MAD, relaxations and nudged elastic bands for an interstitial's hops, then single points of the smaller cell in PET-OMat (55 atoms, at least 3 paths, minima and saddles relaxed again with 325 atoms): 17 min on 16 vCPUs (Intel Xeon)."]}}